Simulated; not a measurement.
{"formula": "Bi3Ga5O12", "space_group": "Ia-3d", "property": "band gap under pressure", "method": {"name": "r²SCAN, from cells of slightly less and more volume with the shape and atoms relaxed, at 0 K", "program": "dft", "known_error": "In our tests of r²SCAN on nine mostly stiff crystals without moments, the gap's dE/d ln V was on average 1.0 eV from the measured one and its dE/dP 7 meV per GPa, though a soft crystal's error per GPa can be many times that."}, "notes": ["The slopes leave out spin–orbit coupling, which can change them.", "The remaining notes are on the crystal's structure and ground state.", "With spin–orbit coupling a gap in r²SCAN is usually too narrow, so it needn't be nearer the real one than the gap without."], "caution": "The crystal's structure or ground state is in some doubt; see the notes after the results.", "structure": {"cell": {"a": 12.534}, "sites": [["Bi", "24c", 0.125, 0, 0.25], ["Ga", "16a", 0, 0, 0], ["Ga", "24d", 0.375, 0, 0.25], ["O", "96h", 0.0311, 0.0514, 0.6478]], "relaxed_in": "r²SCAN", "starting_structure": "a calculated one from the Alexandria database"}, "values": {"gap_slope_with_pressure_meV_per_GPa": 19.0, "gap_slope_with_log_volume_eV": -3.12, "least_direct_gap_slope_with_log_volume_eV": -3.01, "hydrostatic_bulk_modulus_GPa": 165}, "ground_state": {"method": "r²SCAN", "program": "dft", "energy_above_hull_meV_per_atom": 25, "band_gap_eV": 3.65, "band_gap_with_spin_orbit_eV": 3.06, "magnetic_order": "none"}, "notes_on_the_results": {"notes": ["With 2% less and more volume (steps of 0.02 in ln V), and the shape and atoms relaxed, the pressure changes by +3.45 and −3.13 GPa, which is a bulk modulus of 165 GPa.", "The r²SCAN gap changes by +61 meV when squeezed and by −64 meV when stretched, so dE/d ln V is −3.12 eV and dE/dP is 19.0 meV per GPa.", "The least direct gap changes by +58 meV when squeezed and by −62 meV when stretched, so its dE/d ln V is −3.01 eV and its dE/dP is 18.3 meV per GPa.", "The remaining notes are on the crystal's structure and ground state.", "The ground state's band edges weren't searched for again with spin–orbit coupling, so its gap with that may be too wide.", "Without spin–orbit coupling, a wide gap in r²SCAN of an oxide of Bi is typically within about 10% of the measured edge of absorption."]}, "run_times": {"this_property": ["r²SCAN relaxation in a fixed cell, 3 runs (80 atoms, 4×4×4 k-mesh): from 49 s to 93 s (both of those: 3 steps) on 16 vCPUs (Intel Xeon), summing to 3.4 min.", "r²SCAN single point with band energies, 3 runs (80 atoms, 3×3×3 k-mesh, bands at 17 k-points): 34 to 55 s each on 16 vCPUs (Intel Xeon), summing to 2.4 min.", "Together these used 92 vCPU-minutes."]}}